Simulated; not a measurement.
{"title": "Si in place of In, by its depth in InN(10-10)", "sort": "surface segregation", "process": "epitaxy on InN from the vapour, or its doping, pretreatment or contamination", "equation": "Si (deep) + In (shallow) → Si (shallow) + In (deep)", "surface": "InN(10-10): the unreconstructed m-plane. It is clean.", "series": [{"series": "surface segregation, as the crystal changes (dopant: Si; its sublattice: cation sites; face: (10-10); cover: none)", "what_changes": "the crystal", "here": "InN"}, {"series": "surface segregation, as the dopant changes (its sublattice: cation sites; crystal: InN; face: (10-10); cover: none)", "what_changes": "the dopant", "here": "Si"}, {"series": "surface segregation, as the face changes (dopant: Si; its sublattice: cation sites; crystal: InN; cover: none)", "what_changes": "the face", "here": "(10-10)"}], "method": {"slab": "The slab has 10 atomic layers, and was built at the bulk's r²SCAN+rVV10 lattice constants. Its lowest two layers are held, as is the underside's ending of H. The top's reconstruction and cover were chosen, and weren't tested against others. The dopant was relaxed from the lattice's sites, and from those with four neighbours in the lattice also with one bond stretched. No other form, such as an interstitial, was searched for. For this record DFT relaxed all but the 48 held atoms of the slab's 176 (In₇₉SiN₈₀H₁₆), in a periodic cell of 14.15 by 11.41 Å at 90° (1.61 nm²) that is 27.5 Å high.", "dft": "Plane-wave PAW DFT in our DFT code, with a cutoff of 510 eV (around which the plane waves fade out), a 2×2 mesh of k-points shifted from Γ by 0.5 and 0.5 of a step, Gaussian smearing of 0.02 eV and a dipole correction. Structures were converged on r²SCAN+rVV10's own forces, to 0.03 eV/Å unless a doubt says otherwise, by our optimiser, in which a learned potential only chooses the next point. Each energy is then a single point with a search for lower electronic states, magnetic ones included. The values in HSE06-D3(BJ), rev-vdW-DF2 and RPBE are such single points on r²SCAN+rVV10's structures, and not those methods' own minima or saddles. RPBE has no dispersion term, so can put a state that dispersion binds, as it does a large adsorbed molecule, far too high.", "search": "Each slab was relaxed by DFT from the built lattice, with no search for rebuilt forms, so a lower form may exist.", "warnings": "The optimiser's points go through the program's interface for dynamics, which can warn of a trajectory's energy whenever the search jumps to an unrelated structure. A real change of electronic state at a given structure shows against its single point, and is then listed as a doubt."}, "known_errors": ["This sort of step missed our check against measurements. Against 6 measured segregation enthalpies on Si(001) and Ge(001), r²SCAN+rVV10 was off by 0.29 eV on average (53% of their mean size), and too low in 4. On the same structures the error was 0.30 eV (53%) in HSE06-D3(BJ), 0.26 eV (47%) in rev-vdW-DF2, 0.28 eV (51%) in RPBE. Of 9 differences over 0.3 eV between those cases, r²SCAN+rVV10 had the right sign in 8, and was off by 0.39 eV (72%) on average. The references are all one laboratory's, from growth that may not have reached equilibrium, and no compound was checked.", "On our structures, mostly of non-metals, VASP's single points repeated 133 of r²SCAN+rVV10's barriers to 0.008 eV on average (1% of their mean size), and 159 reaction energies to 0.012 eV (1%). A finer k-mesh moved such values by under 0.01 eV on average (under 1%), and by 0.17 eV at most.", "Segregation energies can depend more on the k-mesh than that average, where the dopant gives a carrier. A dopant can also give its carrier to the surface's own states, and its energy then needn't have levelled off by the deep reference's layer.", "Energies are electronic ones, extrapolated to no smearing, with no zero-point, thermal or entropy terms and no spin–orbit coupling. They hold for this slab and coverage, and the slab's size wasn't varied for this case."], "values": [{"quantity": "segregation energy to the top atomic layer", "definition": "The neutral slab's energy with the Si atom there, less that with it in the sixth atomic layer, so it's negative where the shallower site is favoured. There is one Si atom to 161 Å² of the face, so neither state is the dilute bulk's.", "eV": {"r²SCAN+rVV10": -0.11, "HSE06-D3(BJ)": -0.06, "rev-vdW-DF2": -0.03, "RPBE": -0.14}, "agreement": "The slab's 3 methods with dispersion agree on the sign, and span 0.08 eV, or 73% of r²SCAN+rVV10's value. RPBE, without dispersion, has the same sign as r²SCAN+rVV10."}, {"quantity": "segregation energy to the second atomic layer", "definition": "As for the value before, at this site.", "eV": {"r²SCAN+rVV10": -0.94, "HSE06-D3(BJ)": -0.96, "rev-vdW-DF2": -0.87, "RPBE": -0.87}, "agreement": "The slab's 3 methods with dispersion agree on the sign, and span 0.09 eV, or 10% of r²SCAN+rVV10's value. RPBE, without dispersion, has the same sign as r²SCAN+rVV10."}, {"quantity": "segregation energy to the third atomic layer", "definition": "As for the value before, at this site.", "eV": {"r²SCAN+rVV10": 0.01, "HSE06-D3(BJ)": 0.01, "rev-vdW-DF2": 0.0, "RPBE": -0.06}, "agreement": "The slab's 3 methods with dispersion span 0.01 eV."}, {"quantity": "segregation energy to the fourth atomic layer", "definition": "As for the value before, at this site.", "eV": {"r²SCAN+rVV10": -0.17, "HSE06-D3(BJ)": -0.19, "rev-vdW-DF2": -0.15, "RPBE": -0.15}, "agreement": "The slab's 3 methods with dispersion agree on the sign, and span 0.04 eV, or 24% of r²SCAN+rVV10's value. RPBE, without dispersion, has the same sign as r²SCAN+rVV10."}], "notes": ["HSE06-D3(BJ)'s values are less sure, since the program warned of the state “Si in the top atomic layer”, the state “Si in the second atomic layer”, the state “Si in the third atomic layer”, the state “Si in the fourth atomic layer” and the state “Si in the sixth atomic layer” (gap may close).", "In HSE06-D3(BJ) the atoms' moments differ much from r²SCAN+rVV10's in the state “Si in the third atomic layer”, the state “Si in the fourth atomic layer” and the state “Si in the sixth atomic layer”."], "states": {"about": "All of these are r²SCAN+rVV10's, unless a key names another method. An atom's number is its place in the cell, and a bonded neighbour is any atom within about 1.3 times the sum of the covalent radii, which at a saddle can be a mere contact. Atoms' moments are Hirshfeld's. A slab's gap and edges are those of the whole thin slab at its k-points, surface states and underside included, so they aren't the material's own. Those points omit Γ, so they can overstate even the slab's gap, and serve only to compare states. The dipole is the whole cell's, and is positive where its positive end is on top.", "each": [{"state": "Si in the top atomic layer", "formula": "In₇₉SiN₈₀H₁₆", "forms_relaxed_by_dft": 1, "bonded_neighbours_Å": {"Si2": "N6 1.65, N23 1.72, N22 1.72"}, "bader_charges_e": {"Si2": 2.94}, "moments_muB": {"cell": 0.69}, "gap_eV": {"r²SCAN+rVV10": 0.03, "HSE06-D3(BJ)": 0.11}, "band_edges_from_the_vacuum_eV": {"HSE06-D3(BJ)": {"highest_filled": -4.16, "lowest_empty": -4.06}}, "dipole_e_Å": 0.65, "positions_Å": "Si2 5.31 2.99 20.30; N6 5.31 4.61 20.59; N22 3.82 2.20 19.95; N23 6.80 2.20 19.95"}, {"state": "Si in the second atomic layer", "formula": "In₇₉SiN₈₀H₁₆", "forms_relaxed_by_dft": 2, "bonded_neighbours_Å": {"Si18": "N14 1.74, N13 1.74, N22 1.82, N46 1.82"}, "bader_charges_e": {"Si18": 3.13}, "moments_muB": {"cell": 0.61}, "gap_eV": {"r²SCAN+rVV10": 0.02, "HSE06-D3(BJ)": 0.1}, "band_edges_from_the_vacuum_eV": {"HSE06-D3(BJ)": {"highest_filled": -3.97, "lowest_empty": -3.86}}, "dipole_e_Å": 0.8, "positions_Å": "N13 2.06 -0.57 20.51; N14 5.02 -0.57 20.51; Si18 3.54 -0.03 19.76; N22 3.54 1.78 19.78; N46 3.54 -0.60 18.03"}, {"state": "Si in the third atomic layer", "formula": "In₇₉SiN₈₀H₁₆", "forms_relaxed_by_dft": 2, "bonded_neighbours_Å": {"Si34": "N38 1.78, N53 1.80, N54 1.80, N22 1.81"}, "bader_charges_e": {"Si34": 3.1}, "gap_eV": {"r²SCAN+rVV10": 0.01, "HSE06-D3(BJ)": 0.1}, "dipole_e_Å": 0.54, "positions_Å": "N22 3.54 2.21 19.44; Si34 3.54 2.86 17.75; N38 3.54 4.64 17.81; N53 2.05 2.25 16.95; N54 5.02 2.25 16.95"}, {"state": "Si in the fourth atomic layer", "formula": "In₇₉SiN₈₀H₁₆", "forms_relaxed_by_dft": 2, "bonded_neighbours_Å": {"Si50": "N47 1.79, N46 1.79, N78 1.80, N54 1.81"}, "bader_charges_e": {"Si50": 3.1}, "gap_eV": {"r²SCAN+rVV10": 0.0, "HSE06-D3(BJ)": 0.09}, "dipole_e_Å": 0.58, "positions_Å": "N46 3.83 -0.59 17.64; N47 6.78 -0.59 17.64; Si50 5.31 -0.02 16.80; N54 5.31 1.79 16.80; N78 5.31 -0.60 15.10"}, {"state": "Si in the sixth atomic layer", "formula": "In₇₉SiN₈₀H₁₆", "forms_relaxed_by_dft": 2, "bonded_neighbours_Å": {"Si82": "N78 1.80, N77 1.80, N110 1.80, N86 1.80"}, "bader_charges_e": {"Si82": 3.1}, "gap_eV": {"r²SCAN+rVV10": 0.0, "HSE06-D3(BJ)": 0.08}, "dipole_e_Å": 0.38, "positions_Å": "N77 2.07 -0.61 14.59; N78 5.01 -0.61 14.59; Si82 3.54 -0.02 13.74; N86 3.54 1.78 13.74; N110 3.54 -0.61 12.03"}]}, "run_times": ["r²SCAN+rVV10 relaxation in our DFT code, with the learned potential PET-MAD choosing the steps, 9 runs (176 atoms): 575 to 2,003 s each on 32 vCPUs (AMD EPYC, Intel Xeon).", "r²SCAN+rVV10 single point in our DFT code, with a search for lower electronic states, 9 runs (176 atoms): 246 to 983 s each on 32 vCPUs (AMD EPYC, Intel Xeon).", "rev-vdW-DF2 single point in our DFT code, with a search for lower electronic states, 5 runs (176 atoms): 127 to 302 s each on 32 vCPUs (AMD EPYC, Intel Xeon).", "RPBE single point in our DFT code, with a search for lower electronic states, 5 runs (176 atoms): 137 to 268 s each on 32 vCPUs (AMD EPYC, Intel Xeon).", "HSE06-D3(BJ) single point in our DFT code, with a search for lower electronic states, 5 runs (176 atoms): 611 to 900 s each on 60 vCPUs (AMD EPYC)."]}